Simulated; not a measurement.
{"series": "Cl atoms in place of O in amorphous In–Ga–Zn oxide (In:Ga:Zn = 1:4:1)", "what_changes": "the site, named by the metals about the O that was taken out", "about": "These values are gathered from the members' own records, and the series may have further members that aren't given here. A pair of members is compared in the methods that have both. The methods disagree on it if two put it in opposite orders, each by more than any stated margin, and it's otherwise too close to tell if one is within that margin. Signs are counted likewise. A percentage is null where the mean size is within the margin. Agreement between methods doesn't show that they're right.", "quantities": [{"quantity": "the level (+1/−1) from the conduction edge, in eV", "methods_and_checks": ["Plane-wave PAW DFT in our DFT code, in periodic amorphous cells of about 72 metal atoms that a learned potential quenched and r²SCAN relaxed. r²SCAN found the structures, and the hybrids are single points there. DD-PBE0 has 1/ε∞ of exact exchange, and HISS is a double range-separated hybrid. Each site is an O that was chosen at random, apart from its cell's others. \"HSE06, relaxed\" is no single point, but has each structure converged again in HSE06. At each charge DFT relaxed starting structures about the site. Where a first round of those gave a form of the wanted sort, with an even number of electrons, a learned potential proposed more. The lowest form of that sort was taken, which needn't be the lowest in the cell. Where hops were searched, it then settled, step by step, into any lower minimum that it reaches with its charge kept, either over less than 0.2 eV or, if that minimum is no hop away, by a way no higher than its lowest hop. The film wasn't annealed about it. At +1 it's the ion Cl⁻ at the chosen O's site, or within 2.5 Å of it. At −1, r²SCAN searched for a form that traps two further electrons on metals, of which one lies within 4.2 Å of that site or of the ion. Where there is none, or the level (+1/−1) lies over the conduction edge, it's a shallow donor as far as this search shows, and any such trap is at most metastable. Its starts had the ion at or beside its site, so that form and level are for an ion that has had no time to diffuse away. Parting into a neutral vacancy and a distant ion is often lower, and is estimated apart, where both were calculated. That adds the vacancy's formation energy to that of the added ion that is its cell's lowest in r²SCAN, with no interaction or barrier. Charge 0 wasn't searched, since all three traps of one electron that we tested gave it to the band in a larger cell. A formation energy has the Fermi level at the same method's conduction edge, counts Cl from ½Cl₂ and O from ½O₂ at rest, and has Kumagai and Oba's correction for a charge's images. A level (q/q′) is the Fermi level at which those charges' lowest forms tie. Unless they say otherwise, levels are counted from the same method's conduction edge in the perfect cell, with its atoms at rest, so a positive one is in the band. The valence edge is that cell's highest filled level, and a level under it means that the holes would rather be in the band. Two charges' forms may lie at different places, and what is calculated from both then includes the energy of that move. A site that has no such form, as one that traps nothing, has no value. At 30 sites of ten such defects in three compositions, r²SCAN's search was repeated with up to twice the starts and other random shakes. Of their 55 forms, 51 kept their energy within 0.05 eV. The other four differed by 0.3 to 0.5 eV (20 to 35% of r²SCAN's mean gap), two each way, so a search can miss a lower form. The two that fell were among the five traps beside F or Cl, so the level (+1/−1) may well be too high, there by 0.15 eV. In cells four times as large, relaxed again in r²SCAN at the lower cutoff and with no new search, 55 formation energies moved by 0.13 eV, and 39 levels by 0.12 (root mean squares; both about 9% of that gap). Those of charged added O, of two holes and of two trapped electrons moved by up to 0.5. At the same structures, 16 r²SCAN levels differed in VASP by 0.04 eV, and 47 formation energies by 0.08 (root mean squares; 3 and 6% of that gap). At 15 sites this defect's formation energy at +1 was higher there, by 0.13 eV (9%) on average, for a reason that we haven't traced. From each method's conduction edge, 27 two-electron levels of added O, and of N, F or Cl in an O's place, lay on average 0.60 eV higher in r²SCAN than in the RPA with G₀W₀'s edge, and 0.42 higher in HSE06 (20 and 14% of G₀W₀'s gap). DD-PBE0's and HISS's differed from the RPA's by 2 and 4% of it (root mean squares). No energy or level of this defect in an amorphous film was compared with a measurement, so those and their trends with composition are unchecked. In crystals, the enthalpies of making ZnCl₂, GaCl₃ and InCl₃ from their metals' oxides and Cl₂, with O₂ given off, were compared with measured ones, at 298 K and with r²SCAN's harmonic modes. HSE06's were 0.06 eV off for each Cl (a root mean square; 25% of these small enthalpies), within our bar of 0.2 eV, r²SCAN's 28%, DD-PBE0's 24% and HISS's 9%. HSE06's changes between metals were off by 12% of the measured changes, within our bar of 50%. None has dispersion, which would lower these open crystals, so errors may cancel there. HSE06's gap of amorphous InGaZnO₄ is 21% under measured ones, and DD-PBE0's and HISS's are 8 to 9% over."], "members": [{"member": "cell 1, site 158 (InGa2)", "r²SCAN": 0.75, "HSE06": 0.54, "DD-PBE0": 0.09, "HISS": 0.21, "HSE06, relaxed": 0.49}, {"member": "cell 2, site 164 (Ga3)", "note": "One of its forms is shallow in r²SCAN.", "DD-PBE0": 0.18, "HISS": 0.4, "HSE06, relaxed": 0.51}, {"member": "cell 3, site 134 (InGaZn)", "r²SCAN": 1.21, "HSE06": 1.07, "DD-PBE0": 0.62, "HISS": 0.83, "HSE06, relaxed": 1.04}, {"member": "cell 4, site 108 (Ga3)", "note": "Its charges' forms lie 2.6 Å apart. A form of it settled lower while its hops were searched.", "r²SCAN": 0.48, "HSE06": 0.34, "DD-PBE0": -0.08, "HISS": 0.17, "HSE06, relaxed": 0.31}, {"member": "cell 5, site 133 (Ga3Zn)", "note": "One of its forms is shallow in r²SCAN.", "r²SCAN": 0.4, "HSE06": 0.16, "DD-PBE0": -0.29, "HISS": -0.12, "HSE06, relaxed": 0.13}, {"member": "cell 6, site 131 (Ga3)", "note": "Its defect led to a lower form of the cell.", "r²SCAN": 0.61, "HSE06": 0.4, "DD-PBE0": -0.05, "HISS": 0.14, "HSE06, relaxed": 0.36}, {"member": "cell 7, site 161 (InGaZn2)", "note": "One of its forms is shallow in r²SCAN.", "HSE06": 0.56, "DD-PBE0": 0.1, "HISS": 0.22, "HSE06, relaxed": 0.53}, {"member": "cell 8, site 91 (InGaZn)", "HSE06": 0.44, "DD-PBE0": 0.01, "HISS": 0.21, "HSE06, relaxed": 0.41}]}, {"quantity": "the formation energy at charge +1, in eV", "methods_and_checks": ["Plane-wave PAW DFT in our DFT code, in periodic amorphous cells of about 72 metal atoms that a learned potential quenched and r²SCAN relaxed. r²SCAN found the structures, and the hybrids are single points there. DD-PBE0 has 1/ε∞ of exact exchange, and HISS is a double range-separated hybrid. Each site is an O that was chosen at random, apart from its cell's others. \"HSE06, relaxed\" is no single point, but has each structure converged again in HSE06. At each charge DFT relaxed starting structures about the site. Where a first round of those gave a form of the wanted sort, with an even number of electrons, a learned potential proposed more. The lowest form of that sort was taken, which needn't be the lowest in the cell. Where hops were searched, it then settled, step by step, into any lower minimum that it reaches with its charge kept, either over less than 0.2 eV or, if that minimum is no hop away, by a way no higher than its lowest hop. The film wasn't annealed about it. At +1 it's the ion Cl⁻ at the chosen O's site, or within 2.5 Å of it. At −1, r²SCAN searched for a form that traps two further electrons on metals, of which one lies within 4.2 Å of that site or of the ion. Where there is none, or the level (+1/−1) lies over the conduction edge, it's a shallow donor as far as this search shows, and any such trap is at most metastable. Its starts had the ion at or beside its site, so that form and level are for an ion that has had no time to diffuse away. Parting into a neutral vacancy and a distant ion is often lower, and is estimated apart, where both were calculated. That adds the vacancy's formation energy to that of the added ion that is its cell's lowest in r²SCAN, with no interaction or barrier. Charge 0 wasn't searched, since all three traps of one electron that we tested gave it to the band in a larger cell. A formation energy has the Fermi level at the same method's conduction edge, counts Cl from ½Cl₂ and O from ½O₂ at rest, and has Kumagai and Oba's correction for a charge's images. A level (q/q′) is the Fermi level at which those charges' lowest forms tie. Unless they say otherwise, levels are counted from the same method's conduction edge in the perfect cell, with its atoms at rest, so a positive one is in the band. The valence edge is that cell's highest filled level, and a level under it means that the holes would rather be in the band. Two charges' forms may lie at different places, and what is calculated from both then includes the energy of that move. A site that has no such form, as one that traps nothing, has no value. At 30 sites of ten such defects in three compositions, r²SCAN's search was repeated with up to twice the starts and other random shakes. Of their 55 forms, 51 kept their energy within 0.05 eV. The other four differed by 0.3 to 0.5 eV (20 to 35% of r²SCAN's mean gap), two each way, so a search can miss a lower form. The two that fell were among the five traps beside F or Cl, so the level (+1/−1) may well be too high, there by 0.15 eV. In cells four times as large, relaxed again in r²SCAN at the lower cutoff and with no new search, 55 formation energies moved by 0.13 eV, and 39 levels by 0.12 (root mean squares; both about 9% of that gap). Those of charged added O, of two holes and of two trapped electrons moved by up to 0.5. At the same structures, 16 r²SCAN levels differed in VASP by 0.04 eV, and 47 formation energies by 0.08 (root mean squares; 3 and 6% of that gap). At 15 sites this defect's formation energy at +1 was higher there, by 0.13 eV (9%) on average, for a reason that we haven't traced. From each method's conduction edge, 27 two-electron levels of added O, and of N, F or Cl in an O's place, lay on average 0.60 eV higher in r²SCAN than in the RPA with G₀W₀'s edge, and 0.42 higher in HSE06 (20 and 14% of G₀W₀'s gap). DD-PBE0's and HISS's differed from the RPA's by 2 and 4% of it (root mean squares). No energy or level of this defect in an amorphous film was compared with a measurement, so those and their trends with composition are unchecked. In crystals, the enthalpies of making ZnCl₂, GaCl₃ and InCl₃ from their metals' oxides and Cl₂, with O₂ given off, were compared with measured ones, at 298 K and with r²SCAN's harmonic modes. HSE06's were 0.06 eV off for each Cl (a root mean square; 25% of these small enthalpies), within our bar of 0.2 eV, r²SCAN's 28%, DD-PBE0's 24% and HISS's 9%. HSE06's changes between metals were off by 12% of the measured changes, within our bar of 50%. None has dispersion, which would lower these open crystals, so errors may cancel there. HSE06's gap of amorphous InGaZnO₄ is 21% under measured ones, and DD-PBE0's and HISS's are 8 to 9% over."], "members": [{"member": "cell 1, site 158 (InGa2)", "r²SCAN": 1.68, "HSE06": 2.08, "DD-PBE0": 2.57, "HISS": 2.64, "HSE06, relaxed": 2.13}, {"member": "cell 2, site 164 (Ga3)", "note": "Its own metals are Ga2Zn.", "r²SCAN": 1.86, "HSE06": 2.3, "DD-PBE0": 2.79, "HISS": 2.9, "HSE06, relaxed": 2.32}, {"member": "cell 3, site 134 (InGaZn)", "r²SCAN": 1.09, "HSE06": 1.37, "DD-PBE0": 1.8, "HISS": 1.77, "HSE06, relaxed": 1.38}, {"member": "cell 4, site 108 (Ga3)", "note": "Its own metals are Ga3Zn. A form of it settled lower while its hops were searched.", "r²SCAN": 2.12, "HSE06": 2.5, "DD-PBE0": 2.98, "HISS": 3.07, "HSE06, relaxed": 2.53}, {"member": "cell 5, site 133 (Ga3Zn)", "r²SCAN": 2.63, "HSE06": 2.96, "DD-PBE0": 3.41, "HISS": 3.4, "HSE06, relaxed": 2.98}, {"member": "cell 6, site 131 (Ga3)", "note": "Its own metals are Ga2. Its defect led to a lower form of the cell.", "r²SCAN": 2.09, "HSE06": 2.41, "DD-PBE0": 2.87, "HISS": 2.87, "HSE06, relaxed": 2.44}, {"member": "cell 7, site 161 (InGaZn2)", "r²SCAN": 2.14, "HSE06": 2.47, "DD-PBE0": 2.93, "HISS": 2.94, "HSE06, relaxed": 2.49}, {"member": "cell 8, site 91 (InGaZn)", "r²SCAN": 1.84, "HSE06": 2.2, "DD-PBE0": 2.67, "HISS": 2.75, "HSE06, relaxed": 2.22}], "agreement": {"margin": 0.05, "all methods": {"on_each_member's_sign": {"agree": 8, "disagree": 0}, "on_each_pair's_order": {"agree": 22, "disagree": 0, "too_close_to_tell": 6}}, "HSE06 against r²SCAN": {"on_each_member's_sign": {"agree": 8, "disagree": 0}, "on_each_pair's_order": {"agree": 24, "disagree": 0, "too_close_to_tell": 4}, "mean_difference": 0.355, "mean_absolute_difference_as_percent_of_the_mean_size": 18.4, "mean_absolute_difference_in_changes_between_members_as_percent_of_their_mean_size": 12.0}, "DD-PBE0 against r²SCAN": {"on_each_member's_sign": {"agree": 8, "disagree": 0}, "on_each_pair's_order": {"agree": 24, "disagree": 0, "too_close_to_tell": 4}, "mean_difference": 0.821, "mean_absolute_difference_as_percent_of_the_mean_size": 42.5, "mean_absolute_difference_in_changes_between_members_as_percent_of_their_mean_size": 16.7}, "HISS against r²SCAN": {"on_each_member's_sign": {"agree": 8, "disagree": 0}, "on_each_pair's_order": {"agree": 22, "disagree": 0, "too_close_to_tell": 6}, "mean_difference": 0.861, "mean_absolute_difference_as_percent_of_the_mean_size": 44.6, "mean_absolute_difference_in_changes_between_members_as_percent_of_their_mean_size": 28.9}, "HSE06, relaxed against r²SCAN": {"on_each_member's_sign": {"agree": 8, "disagree": 0}, "on_each_pair's_order": {"agree": 24, "disagree": 0, "too_close_to_tell": 4}, "mean_difference": 0.38, "mean_absolute_difference_as_percent_of_the_mean_size": 19.7, "mean_absolute_difference_in_changes_between_members_as_percent_of_their_mean_size": 13.4}}}, {"quantity": "the formation energy at charge −1, in eV", "methods_and_checks": ["Plane-wave PAW DFT in our DFT code, in periodic amorphous cells of about 72 metal atoms that a learned potential quenched and r²SCAN relaxed. r²SCAN found the structures, and the hybrids are single points there. DD-PBE0 has 1/ε∞ of exact exchange, and HISS is a double range-separated hybrid. Each site is an O that was chosen at random, apart from its cell's others. \"HSE06, relaxed\" is no single point, but has each structure converged again in HSE06. At each charge DFT relaxed starting structures about the site. Where a first round of those gave a form of the wanted sort, with an even number of electrons, a learned potential proposed more. The lowest form of that sort was taken, which needn't be the lowest in the cell. Where hops were searched, it then settled, step by step, into any lower minimum that it reaches with its charge kept, either over less than 0.2 eV or, if that minimum is no hop away, by a way no higher than its lowest hop. The film wasn't annealed about it. At +1 it's the ion Cl⁻ at the chosen O's site, or within 2.5 Å of it. At −1, r²SCAN searched for a form that traps two further electrons on metals, of which one lies within 4.2 Å of that site or of the ion. Where there is none, or the level (+1/−1) lies over the conduction edge, it's a shallow donor as far as this search shows, and any such trap is at most metastable. Its starts had the ion at or beside its site, so that form and level are for an ion that has had no time to diffuse away. Parting into a neutral vacancy and a distant ion is often lower, and is estimated apart, where both were calculated. That adds the vacancy's formation energy to that of the added ion that is its cell's lowest in r²SCAN, with no interaction or barrier. Charge 0 wasn't searched, since all three traps of one electron that we tested gave it to the band in a larger cell. A formation energy has the Fermi level at the same method's conduction edge, counts Cl from ½Cl₂ and O from ½O₂ at rest, and has Kumagai and Oba's correction for a charge's images. A level (q/q′) is the Fermi level at which those charges' lowest forms tie. Unless they say otherwise, levels are counted from the same method's conduction edge in the perfect cell, with its atoms at rest, so a positive one is in the band. The valence edge is that cell's highest filled level, and a level under it means that the holes would rather be in the band. Two charges' forms may lie at different places, and what is calculated from both then includes the energy of that move. A site that has no such form, as one that traps nothing, has no value. At 30 sites of ten such defects in three compositions, r²SCAN's search was repeated with up to twice the starts and other random shakes. Of their 55 forms, 51 kept their energy within 0.05 eV. The other four differed by 0.3 to 0.5 eV (20 to 35% of r²SCAN's mean gap), two each way, so a search can miss a lower form. The two that fell were among the five traps beside F or Cl, so the level (+1/−1) may well be too high, there by 0.15 eV. In cells four times as large, relaxed again in r²SCAN at the lower cutoff and with no new search, 55 formation energies moved by 0.13 eV, and 39 levels by 0.12 (root mean squares; both about 9% of that gap). Those of charged added O, of two holes and of two trapped electrons moved by up to 0.5. At the same structures, 16 r²SCAN levels differed in VASP by 0.04 eV, and 47 formation energies by 0.08 (root mean squares; 3 and 6% of that gap). At 15 sites this defect's formation energy at +1 was higher there, by 0.13 eV (9%) on average, for a reason that we haven't traced. From each method's conduction edge, 27 two-electron levels of added O, and of N, F or Cl in an O's place, lay on average 0.60 eV higher in r²SCAN than in the RPA with G₀W₀'s edge, and 0.42 higher in HSE06 (20 and 14% of G₀W₀'s gap). DD-PBE0's and HISS's differed from the RPA's by 2 and 4% of it (root mean squares). No energy or level of this defect in an amorphous film was compared with a measurement, so those and their trends with composition are unchecked. In crystals, the enthalpies of making ZnCl₂, GaCl₃ and InCl₃ from their metals' oxides and Cl₂, with O₂ given off, were compared with measured ones, at 298 K and with r²SCAN's harmonic modes. HSE06's were 0.06 eV off for each Cl (a root mean square; 25% of these small enthalpies), within our bar of 0.2 eV, r²SCAN's 28%, DD-PBE0's 24% and HISS's 9%. HSE06's changes between metals were off by 12% of the measured changes, within our bar of 50%. None has dispersion, which would lower these open crystals, so errors may cancel there. HSE06's gap of amorphous InGaZnO₄ is 21% under measured ones, and DD-PBE0's and HISS's are 8 to 9% over."], "members": [{"member": "cell 1, site 158 (InGa2)", "note": "Its own metals are InGa.", "r²SCAN": 3.18, "HSE06": 3.16, "DD-PBE0": 2.74, "HISS": 3.05, "HSE06, relaxed": 3.11}, {"member": "cell 2, site 164 (Ga3)", "note": "One of its forms is shallow in r²SCAN.", "DD-PBE0": 3.15, "HISS": 3.7, "HSE06, relaxed": 3.34}, {"member": "cell 3, site 134 (InGaZn)", "r²SCAN": 3.51, "HSE06": 3.5, "DD-PBE0": 3.05, "HISS": 3.43, "HSE06, relaxed": 3.46}, {"member": "cell 4, site 108 (Ga3)", "note": "Its own metals are Ga2Zn. ", "r²SCAN": 3.07, "HSE06": 3.17, "DD-PBE0": 2.82, "HISS": 3.41, "HSE06, relaxed": 3.15}, {"member": "cell 5, site 133 (Ga3Zn)", "note": "Its own metals are Ga2Zn. One of its forms is shallow in r²SCAN.", "HSE06": 3.27, "DD-PBE0": 2.82, "HISS": 3.15, "HSE06, relaxed": 3.24}, {"member": "cell 6, site 131 (Ga3)", "note": "Its own metals are GaZn. Its defect led to a lower form of the cell.", "r²SCAN": 3.32, "HSE06": 3.21, "DD-PBE0": 2.76, "HISS": 3.15, "HSE06, relaxed": 3.16}, {"member": "cell 7, site 161 (InGaZn2)", "note": "Its own metals are InZn2. One of its forms is shallow in r²SCAN.", "HSE06": 3.59, "DD-PBE0": 3.12, "HISS": 3.37, "HSE06, relaxed": 3.55}, {"member": "cell 8, site 91 (InGaZn)", "r²SCAN": 3.03, "HSE06": 3.08, "DD-PBE0": 2.68, "HISS": 3.18, "HSE06, relaxed": 3.04}]}, {"quantity": "the Fermi level at which the ion at charge +1 would take two electrons and part into a neutral vacancy and a distant ion, from the conduction edge, in eV", "methods_and_checks": ["Plane-wave PAW DFT in our DFT code, in periodic amorphous cells of about 72 metal atoms that a learned potential quenched and r²SCAN relaxed. r²SCAN found the structures, and the hybrids are single points there. DD-PBE0 has 1/ε∞ of exact exchange, and HISS is a double range-separated hybrid. Each site is an O that was chosen at random, apart from its cell's others. \"HSE06, relaxed\" is no single point, but has each structure converged again in HSE06. At each charge DFT relaxed starting structures about the site. Where a first round of those gave a form of the wanted sort, with an even number of electrons, a learned potential proposed more. The lowest form of that sort was taken, which needn't be the lowest in the cell. Where hops were searched, it then settled, step by step, into any lower minimum that it reaches with its charge kept, either over less than 0.2 eV or, if that minimum is no hop away, by a way no higher than its lowest hop. The film wasn't annealed about it. At +1 it's the ion Cl⁻ at the chosen O's site, or within 2.5 Å of it. At −1, r²SCAN searched for a form that traps two further electrons on metals, of which one lies within 4.2 Å of that site or of the ion. Where there is none, or the level (+1/−1) lies over the conduction edge, it's a shallow donor as far as this search shows, and any such trap is at most metastable. Its starts had the ion at or beside its site, so that form and level are for an ion that has had no time to diffuse away. Parting into a neutral vacancy and a distant ion is often lower, and is estimated apart, where both were calculated. That adds the vacancy's formation energy to that of the added ion that is its cell's lowest in r²SCAN, with no interaction or barrier. Charge 0 wasn't searched, since all three traps of one electron that we tested gave it to the band in a larger cell. A formation energy has the Fermi level at the same method's conduction edge, counts Cl from ½Cl₂ and O from ½O₂ at rest, and has Kumagai and Oba's correction for a charge's images. A level (q/q′) is the Fermi level at which those charges' lowest forms tie. Unless they say otherwise, levels are counted from the same method's conduction edge in the perfect cell, with its atoms at rest, so a positive one is in the band. The valence edge is that cell's highest filled level, and a level under it means that the holes would rather be in the band. Two charges' forms may lie at different places, and what is calculated from both then includes the energy of that move. A site that has no such form, as one that traps nothing, has no value. At 30 sites of ten such defects in three compositions, r²SCAN's search was repeated with up to twice the starts and other random shakes. Of their 55 forms, 51 kept their energy within 0.05 eV. The other four differed by 0.3 to 0.5 eV (20 to 35% of r²SCAN's mean gap), two each way, so a search can miss a lower form. The two that fell were among the five traps beside F or Cl, so the level (+1/−1) may well be too high, there by 0.15 eV. In cells four times as large, relaxed again in r²SCAN at the lower cutoff and with no new search, 55 formation energies moved by 0.13 eV, and 39 levels by 0.12 (root mean squares; both about 9% of that gap). Those of charged added O, of two holes and of two trapped electrons moved by up to 0.5. At the same structures, 16 r²SCAN levels differed in VASP by 0.04 eV, and 47 formation energies by 0.08 (root mean squares; 3 and 6% of that gap). At 15 sites this defect's formation energy at +1 was higher there, by 0.13 eV (9%) on average, for a reason that we haven't traced. From each method's conduction edge, 27 two-electron levels of added O, and of N, F or Cl in an O's place, lay on average 0.60 eV higher in r²SCAN than in the RPA with G₀W₀'s edge, and 0.42 higher in HSE06 (20 and 14% of G₀W₀'s gap). DD-PBE0's and HISS's differed from the RPA's by 2 and 4% of it (root mean squares). No energy or level of this defect in an amorphous film was compared with a measurement, so those and their trends with composition are unchecked. In crystals, the enthalpies of making ZnCl₂, GaCl₃ and InCl₃ from their metals' oxides and Cl₂, with O₂ given off, were compared with measured ones, at 298 K and with r²SCAN's harmonic modes. HSE06's were 0.06 eV off for each Cl (a root mean square; 25% of these small enthalpies), within our bar of 0.2 eV, r²SCAN's 28%, DD-PBE0's 24% and HISS's 9%. HSE06's changes between metals were off by 12% of the measured changes, within our bar of 50%. None has dispersion, which would lower these open crystals, so errors may cancel there. HSE06's gap of amorphous InGaZnO₄ is 21% under measured ones, and DD-PBE0's and HISS's are 8 to 9% over."], "members": [{"member": "cell 1, site 158 (InGa2)", "r²SCAN": 0.35, "HSE06": 0.1, "DD-PBE0": -0.38, "HISS": -0.29, "HSE06, relaxed": 0.06}, {"member": "cell 2, site 164 (Ga3)", "r²SCAN": 0.69, "HSE06": 0.44, "DD-PBE0": -0.05, "HISS": 0.02, "HSE06, relaxed": 0.41}, {"member": "cell 3, site 134 (InGaZn)", "note": "The bare vacancy is shallow in r²SCAN.", "r²SCAN": 0.86, "HSE06": 0.66, "DD-PBE0": 0.22, "HISS": 0.44, "HSE06, relaxed": 0.62}, {"member": "cell 5, site 133 (Ga3Zn)", "r²SCAN": 0.28, "HSE06": 0.04, "DD-PBE0": -0.43, "HISS": -0.27, "HSE06, relaxed": 0.01}, {"member": "cell 7, site 161 (InGaZn2)", "r²SCAN": 0.57, "HSE06": 0.39, "DD-PBE0": -0.07, "HISS": 0.06, "HSE06, relaxed": 0.35}, {"member": "cell 8, site 91 (InGaZn)", "r²SCAN": 0.4, "HSE06": 0.18, "DD-PBE0": -0.27, "HISS": -0.14, "HSE06, relaxed": 0.17}], "agreement": {"margin": 0.05, "all methods": {"on_each_member's_sign": {"agree": 1, "disagree": 4, "too_close_to_tell": 1}, "on_each_pair's_order": {"agree": 12, "disagree": 0, "too_close_to_tell": 3}}, "HSE06 against r²SCAN": {"on_each_member's_sign": {"agree": 5, "disagree": 0, "too_close_to_tell": 1}, "on_each_pair's_order": {"agree": 13, "disagree": 0, "too_close_to_tell": 2}, "mean_difference": -0.223, "mean_absolute_difference_as_percent_of_the_mean_size": 42.5, "mean_absolute_difference_in_changes_between_members_as_percent_of_their_mean_size": 12.7}, "DD-PBE0 against r²SCAN": {"on_each_member's_sign": {"agree": 1, "disagree": 4, "too_close_to_tell": 1}, "on_each_pair's_order": {"agree": 12, "disagree": 0, "too_close_to_tell": 3}, "mean_difference": -0.688, "mean_absolute_difference_as_percent_of_the_mean_size": 131.1, "mean_absolute_difference_in_changes_between_members_as_percent_of_their_mean_size": 19.8}, "HISS against r²SCAN": {"on_each_member's_sign": {"agree": 2, "disagree": 3, "too_close_to_tell": 1}, "on_each_pair's_order": {"agree": 12, "disagree": 0, "too_close_to_tell": 3}, "mean_difference": -0.555, "mean_absolute_difference_as_percent_of_the_mean_size": 105.7, "mean_absolute_difference_in_changes_between_members_as_percent_of_their_mean_size": 40.3}, "HSE06, relaxed against r²SCAN": {"on_each_member's_sign": {"agree": 5, "disagree": 0, "too_close_to_tell": 1}, "on_each_pair's_order": {"agree": 13, "disagree": 0, "too_close_to_tell": 2}, "mean_difference": -0.255, "mean_absolute_difference_as_percent_of_the_mean_size": 48.6, "mean_absolute_difference_in_changes_between_members_as_percent_of_their_mean_size": 13.0}}}, {"quantity": "the energy of filling the same site's vacancy from ½Cl₂, from charge 0 to +1, with electrons at the conduction edge, in eV", "methods_and_checks": ["Plane-wave PAW DFT in our DFT code, in periodic amorphous cells of about 72 metal atoms that a learned potential quenched and r²SCAN relaxed. r²SCAN found the structures, and the hybrids are single points there. DD-PBE0 has 1/ε∞ of exact exchange, and HISS is a double range-separated hybrid. Each site is an O that was chosen at random, apart from its cell's others. \"HSE06, relaxed\" is no single point, but has each structure converged again in HSE06. At each charge DFT relaxed starting structures about the site. Where a first round of those gave a form of the wanted sort, with an even number of electrons, a learned potential proposed more. The lowest form of that sort was taken, which needn't be the lowest in the cell. Where hops were searched, it then settled, step by step, into any lower minimum that it reaches with its charge kept, either over less than 0.2 eV or, if that minimum is no hop away, by a way no higher than its lowest hop. The film wasn't annealed about it. At +1 it's the ion Cl⁻ at the chosen O's site, or within 2.5 Å of it. At −1, r²SCAN searched for a form that traps two further electrons on metals, of which one lies within 4.2 Å of that site or of the ion. Where there is none, or the level (+1/−1) lies over the conduction edge, it's a shallow donor as far as this search shows, and any such trap is at most metastable. Its starts had the ion at or beside its site, so that form and level are for an ion that has had no time to diffuse away. Parting into a neutral vacancy and a distant ion is often lower, and is estimated apart, where both were calculated. That adds the vacancy's formation energy to that of the added ion that is its cell's lowest in r²SCAN, with no interaction or barrier. Charge 0 wasn't searched, since all three traps of one electron that we tested gave it to the band in a larger cell. A formation energy has the Fermi level at the same method's conduction edge, counts Cl from ½Cl₂ and O from ½O₂ at rest, and has Kumagai and Oba's correction for a charge's images. A level (q/q′) is the Fermi level at which those charges' lowest forms tie. Unless they say otherwise, levels are counted from the same method's conduction edge in the perfect cell, with its atoms at rest, so a positive one is in the band. The valence edge is that cell's highest filled level, and a level under it means that the holes would rather be in the band. Two charges' forms may lie at different places, and what is calculated from both then includes the energy of that move. A site that has no such form, as one that traps nothing, has no value. At 30 sites of ten such defects in three compositions, r²SCAN's search was repeated with up to twice the starts and other random shakes. Of their 55 forms, 51 kept their energy within 0.05 eV. The other four differed by 0.3 to 0.5 eV (20 to 35% of r²SCAN's mean gap), two each way, so a search can miss a lower form. The two that fell were among the five traps beside F or Cl, so the level (+1/−1) may well be too high, there by 0.15 eV. In cells four times as large, relaxed again in r²SCAN at the lower cutoff and with no new search, 55 formation energies moved by 0.13 eV, and 39 levels by 0.12 (root mean squares; both about 9% of that gap). Those of charged added O, of two holes and of two trapped electrons moved by up to 0.5. At the same structures, 16 r²SCAN levels differed in VASP by 0.04 eV, and 47 formation energies by 0.08 (root mean squares; 3 and 6% of that gap). At 15 sites this defect's formation energy at +1 was higher there, by 0.13 eV (9%) on average, for a reason that we haven't traced. From each method's conduction edge, 27 two-electron levels of added O, and of N, F or Cl in an O's place, lay on average 0.60 eV higher in r²SCAN than in the RPA with G₀W₀'s edge, and 0.42 higher in HSE06 (20 and 14% of G₀W₀'s gap). DD-PBE0's and HISS's differed from the RPA's by 2 and 4% of it (root mean squares). No energy or level of this defect in an amorphous film was compared with a measurement, so those and their trends with composition are unchecked. In crystals, the enthalpies of making ZnCl₂, GaCl₃ and InCl₃ from their metals' oxides and Cl₂, with O₂ given off, were compared with measured ones, at 298 K and with r²SCAN's harmonic modes. HSE06's were 0.06 eV off for each Cl (a root mean square; 25% of these small enthalpies), within our bar of 0.2 eV, r²SCAN's 28%, DD-PBE0's 24% and HISS's 9%. HSE06's changes between metals were off by 12% of the measured changes, within our bar of 50%. None has dispersion, which would lower these open crystals, so errors may cancel there. HSE06's gap of amorphous InGaZnO₄ is 21% under measured ones, and DD-PBE0's and HISS's are 8 to 9% over."], "members": [{"member": "cell 1, site 158 (InGa2)", "r²SCAN": -2.47, "HSE06": -1.93, "DD-PBE0": -1.56, "HISS": -1.85, "HSE06, relaxed": -1.89}, {"member": "cell 2, site 164 (Ga3)", "r²SCAN": -2.17, "HSE06": -1.56, "DD-PBE0": -1.15, "HISS": -1.32, "HSE06, relaxed": -1.53}, {"member": "cell 3, site 134 (InGaZn)", "note": "The bare vacancy is shallow in r²SCAN.", "r²SCAN": -2.77, "HSE06": -2.36, "DD-PBE0": -2.06, "HISS": -2.54, "HSE06, relaxed": -2.3}, {"member": "cell 5, site 133 (Ga3Zn)", "r²SCAN": -1.3, "HSE06": -0.81, "DD-PBE0": -0.46, "HISS": -0.84, "HSE06, relaxed": -0.79}, {"member": "cell 7, site 161 (InGaZn2)", "r²SCAN": -1.86, "HSE06": -1.35, "DD-PBE0": -1.0, "HISS": -1.39, "HSE06, relaxed": -1.32}, {"member": "cell 8, site 91 (InGaZn)", "r²SCAN": -1.66, "HSE06": -1.11, "DD-PBE0": -0.75, "HISS": -1.02, "HSE06, relaxed": -1.11}], "agreement": {"margin": 0.05, "all methods": {"on_each_member's_sign": {"agree": 6, "disagree": 0}, "on_each_pair's_order": {"agree": 14, "disagree": 1}}, "HSE06 against r²SCAN": {"on_each_member's_sign": {"agree": 6, "disagree": 0}, "on_each_pair's_order": {"agree": 15, "disagree": 0}, "mean_difference": 0.518, "mean_absolute_difference_as_percent_of_the_mean_size": 25.4, "mean_absolute_difference_in_changes_between_members_as_percent_of_their_mean_size": 12.0}, "DD-PBE0 against r²SCAN": {"on_each_member's_sign": {"agree": 6, "disagree": 0}, "on_each_pair's_order": {"agree": 15, "disagree": 0}, "mean_difference": 0.875, "mean_absolute_difference_as_percent_of_the_mean_size": 42.9, "mean_absolute_difference_in_changes_between_members_as_percent_of_their_mean_size": 17.9}, "HISS against r²SCAN": {"on_each_member's_sign": {"agree": 6, "disagree": 0}, "on_each_pair's_order": {"agree": 14, "disagree": 1}, "mean_difference": 0.545, "mean_absolute_difference_as_percent_of_the_mean_size": 26.7, "mean_absolute_difference_in_changes_between_members_as_percent_of_their_mean_size": 37.6}, "HSE06, relaxed against r²SCAN": {"on_each_member's_sign": {"agree": 6, "disagree": 0}, "on_each_pair's_order": {"agree": 15, "disagree": 0}, "mean_difference": 0.548, "mean_absolute_difference_as_percent_of_the_mean_size": 26.9, "mean_absolute_difference_in_changes_between_members_as_percent_of_their_mean_size": 10.6}}}, {"quantity": "the energy of filling the same site's vacancy from ½Cl₂, from charge +2 to +1, with electrons at the conduction edge, in eV", "methods_and_checks": ["Plane-wave PAW DFT in our DFT code, in periodic amorphous cells of about 72 metal atoms that a learned potential quenched and r²SCAN relaxed. r²SCAN found the structures, and the hybrids are single points there. DD-PBE0 has 1/ε∞ of exact exchange, and HISS is a double range-separated hybrid. Each site is an O that was chosen at random, apart from its cell's others. \"HSE06, relaxed\" is no single point, but has each structure converged again in HSE06. At each charge DFT relaxed starting structures about the site. Where a first round of those gave a form of the wanted sort, with an even number of electrons, a learned potential proposed more. The lowest form of that sort was taken, which needn't be the lowest in the cell. Where hops were searched, it then settled, step by step, into any lower minimum that it reaches with its charge kept, either over less than 0.2 eV or, if that minimum is no hop away, by a way no higher than its lowest hop. The film wasn't annealed about it. At +1 it's the ion Cl⁻ at the chosen O's site, or within 2.5 Å of it. At −1, r²SCAN searched for a form that traps two further electrons on metals, of which one lies within 4.2 Å of that site or of the ion. Where there is none, or the level (+1/−1) lies over the conduction edge, it's a shallow donor as far as this search shows, and any such trap is at most metastable. Its starts had the ion at or beside its site, so that form and level are for an ion that has had no time to diffuse away. Parting into a neutral vacancy and a distant ion is often lower, and is estimated apart, where both were calculated. That adds the vacancy's formation energy to that of the added ion that is its cell's lowest in r²SCAN, with no interaction or barrier. Charge 0 wasn't searched, since all three traps of one electron that we tested gave it to the band in a larger cell. A formation energy has the Fermi level at the same method's conduction edge, counts Cl from ½Cl₂ and O from ½O₂ at rest, and has Kumagai and Oba's correction for a charge's images. A level (q/q′) is the Fermi level at which those charges' lowest forms tie. Unless they say otherwise, levels are counted from the same method's conduction edge in the perfect cell, with its atoms at rest, so a positive one is in the band. The valence edge is that cell's highest filled level, and a level under it means that the holes would rather be in the band. Two charges' forms may lie at different places, and what is calculated from both then includes the energy of that move. A site that has no such form, as one that traps nothing, has no value. At 30 sites of ten such defects in three compositions, r²SCAN's search was repeated with up to twice the starts and other random shakes. Of their 55 forms, 51 kept their energy within 0.05 eV. The other four differed by 0.3 to 0.5 eV (20 to 35% of r²SCAN's mean gap), two each way, so a search can miss a lower form. The two that fell were among the five traps beside F or Cl, so the level (+1/−1) may well be too high, there by 0.15 eV. In cells four times as large, relaxed again in r²SCAN at the lower cutoff and with no new search, 55 formation energies moved by 0.13 eV, and 39 levels by 0.12 (root mean squares; both about 9% of that gap). Those of charged added O, of two holes and of two trapped electrons moved by up to 0.5. At the same structures, 16 r²SCAN levels differed in VASP by 0.04 eV, and 47 formation energies by 0.08 (root mean squares; 3 and 6% of that gap). At 15 sites this defect's formation energy at +1 was higher there, by 0.13 eV (9%) on average, for a reason that we haven't traced. From each method's conduction edge, 27 two-electron levels of added O, and of N, F or Cl in an O's place, lay on average 0.60 eV higher in r²SCAN than in the RPA with G₀W₀'s edge, and 0.42 higher in HSE06 (20 and 14% of G₀W₀'s gap). DD-PBE0's and HISS's differed from the RPA's by 2 and 4% of it (root mean squares). No energy or level of this defect in an amorphous film was compared with a measurement, so those and their trends with composition are unchecked. In crystals, the enthalpies of making ZnCl₂, GaCl₃ and InCl₃ from their metals' oxides and Cl₂, with O₂ given off, were compared with measured ones, at 298 K and with r²SCAN's harmonic modes. HSE06's were 0.06 eV off for each Cl (a root mean square; 25% of these small enthalpies), within our bar of 0.2 eV, r²SCAN's 28%, DD-PBE0's 24% and HISS's 9%. HSE06's changes between metals were off by 12% of the measured changes, within our bar of 50%. None has dispersion, which would lower these open crystals, so errors may cancel there. HSE06's gap of amorphous InGaZnO₄ is 21% under measured ones, and DD-PBE0's and HISS's are 8 to 9% over."], "members": [{"member": "cell 1, site 158 (InGa2)", "r²SCAN": -2.82, "HSE06": -2.78, "DD-PBE0": -3.36, "HISS": -3.46, "HSE06, relaxed": -2.81}, {"member": "cell 2, site 164 (Ga3)", "r²SCAN": -2.07, "HSE06": -1.87, "DD-PBE0": -2.42, "HISS": -2.4, "HSE06, relaxed": -1.9}, {"member": "cell 3, site 134 (InGaZn)", "r²SCAN": -2.13, "HSE06": -2.11, "DD-PBE0": -2.7, "HISS": -2.8, "HSE06, relaxed": -2.14}, {"member": "cell 5, site 133 (Ga3Zn)", "r²SCAN": -1.09, "HSE06": -0.99, "DD-PBE0": -1.58, "HISS": -1.73, "HSE06, relaxed": -1.01}, {"member": "cell 7, site 161 (InGaZn2)", "r²SCAN": -1.71, "HSE06": -1.7, "DD-PBE0": -2.32, "HISS": -2.5, "HSE06, relaxed": -1.73}, {"member": "cell 8, site 91 (InGaZn)", "r²SCAN": -2.89, "HSE06": -2.82, "DD-PBE0": -3.39, "HISS": -3.46, "HSE06, relaxed": -2.87}], "agreement": {"margin": 0.05, "all methods": {"on_each_member's_sign": {"agree": 6, "disagree": 0}, "on_each_pair's_order": {"agree": 13, "disagree": 1, "too_close_to_tell": 1}}, "HSE06 against r²SCAN": {"on_each_member's_sign": {"agree": 6, "disagree": 0}, "on_each_pair's_order": {"agree": 14, "disagree": 0, "too_close_to_tell": 1}, "mean_difference": 0.0733, "mean_absolute_difference_as_percent_of_the_mean_size": 3.5, "mean_absolute_difference_in_changes_between_members_as_percent_of_their_mean_size": 9.8}, "DD-PBE0 against r²SCAN": {"on_each_member's_sign": {"agree": 6, "disagree": 0}, "on_each_pair's_order": {"agree": 14, "disagree": 0, "too_close_to_tell": 1}, "mean_difference": -0.51, "mean_absolute_difference_as_percent_of_the_mean_size": 24.1, "mean_absolute_difference_in_changes_between_members_as_percent_of_their_mean_size": 12.8}, "HISS against r²SCAN": {"on_each_member's_sign": {"agree": 6, "disagree": 0}, "on_each_pair's_order": {"agree": 13, "disagree": 1, "too_close_to_tell": 1}, "mean_difference": -0.607, "mean_absolute_difference_as_percent_of_the_mean_size": 28.6, "mean_absolute_difference_in_changes_between_members_as_percent_of_their_mean_size": 21.0}, "HSE06, relaxed against r²SCAN": {"on_each_member's_sign": {"agree": 6, "disagree": 0}, "on_each_pair's_order": {"agree": 15, "disagree": 0}, "mean_difference": 0.0417, "mean_absolute_difference_as_percent_of_the_mean_size": 2.4, "mean_absolute_difference_in_changes_between_members_as_percent_of_their_mean_size": 9.9}}}, {"quantity": "the barrier of the lowest hop found at charge +1 (Cl moves to another place), in eV", "methods_and_checks": ["Plane-wave PAW DFT in our DFT code, in periodic amorphous cells of about 72 metal atoms that a learned potential quenched and r²SCAN relaxed. r²SCAN found the structures, and the hybrids are single points there. DD-PBE0 has 1/ε∞ of exact exchange, and HISS is a double range-separated hybrid. Each site is an O that was chosen at random, apart from its cell's others. \"HSE06, relaxed\" is no single point, but has each structure converged again in HSE06. At each charge DFT relaxed starting structures about the site. Where a first round of those gave a form of the wanted sort, with an even number of electrons, a learned potential proposed more. The lowest form of that sort was taken, which needn't be the lowest in the cell. Where hops were searched, it then settled, step by step, into any lower minimum that it reaches with its charge kept, either over less than 0.2 eV or, if that minimum is no hop away, by a way no higher than its lowest hop. The film wasn't annealed about it. At +1 it's the ion Cl⁻ at the chosen O's site, or within 2.5 Å of it. At −1, r²SCAN searched for a form that traps two further electrons on metals, of which one lies within 4.2 Å of that site or of the ion. Where there is none, or the level (+1/−1) lies over the conduction edge, it's a shallow donor as far as this search shows, and any such trap is at most metastable. Its starts had the ion at or beside its site, so that form and level are for an ion that has had no time to diffuse away. Parting into a neutral vacancy and a distant ion is often lower, and is estimated apart, where both were calculated. That adds the vacancy's formation energy to that of the added ion that is its cell's lowest in r²SCAN, with no interaction or barrier. Charge 0 wasn't searched, since all three traps of one electron that we tested gave it to the band in a larger cell. A hop moves the defect by over 1.5 Å, or changes which anions are bonded to each other. It keeps its charge all the way, and in r²SCAN has a barrier back of at least 0.15 eV. Ways on which the charge leaves for a band weren't aimed at, and don't count. A move of under 2.5 Å counts only if the ion both loses a metal and gains one. Changing places with an O was hardly searched. A hop may only cross the void that it's in, and leaving that can take several times as much, so the lowest doesn't show how mobile it is. Its hops were aimed at places between the film's atoms. Most leave its own site vacant, though an O may move in. Those by way of a second vacancy, which may be far lower, weren't searched. A hop's barrier is r²SCAN's highest saddle over the start, with no zero-point energy or correction for images. Where it has several, those within 0.1 eV of that one were tested too, and some lower ones, as where its prefactor is large. Its rate adds the waiting time over any of them that lengthens the wait by a quarter or more in some method. An untested one may still be the slowest. A rate is along that one way, and counts no time in any minimum but the start. A hop's end may fall further. A single hop may be undone, so these aren't the activation energies of diffusion. A hop is a site's lowest of its sort in r²SCAN, even where the defect would sooner ionise. A site has no value where none of that sort was converged, and may have none where its search suggests a lower one, so those that have one needn't be typical. Nor has it one in a method in which the hop is shallow, with a filled level at its start or a counted saddle over the conduction edge or within 0.3 eV of it. Of a site's hops that end with the same sort of bonds among anions, only the lowest counts, and none does where a lower way was left unjoined. At 14 sites of seven such defects in two compositions, r²SCAN's search was repeated with about twice the starts and paths. Two, of F and Cl in an O's place, found lower starts and hadn't ended. Of the others' 14 lowest barriers, eight stayed within 0.05 eV, and six fell, by 3 to 23%, so a lower hop is often missed. Converged again in cells four times as large, in r²SCAN at the lower cutoff, 13 barriers moved by 0.06 eV (root mean square; 4% of their mean), and one of them by about 20%. Another, which moves 26 atoms, didn't converge there. At the same structures, 94 r²SCAN barriers, none of them O₂'s, differed in VASP by 0.05 eV (root mean square; 4% of their mean), and the oxide ion's by 9%. Against the RPA at the same structures, 131 barriers of F, Cl, N₂ and the oxide ion differed by 8% in r²SCAN, 4% in HSE06, 5% in DD-PBE0 and 14% in HISS (root mean squares, over their mean of 1.3 eV). These defects' prefactors weren't tested, and nor was the harmonic approximation. We know of no measured barrier or rate that is surely this defect's, so these values are unchecked."], "members": [{"member": "cell 1, site 158 (InGa2)", "r²SCAN": 1.95, "HSE06": 2.01, "DD-PBE0": 2.11, "HISS": 2.35, "HSE06, relaxed": 1.99}, {"member": "cell 2, site 164 (Ga3)", "note": "Its own metals are Ga2Zn.", "r²SCAN": 1.75, "HSE06": 1.69, "DD-PBE0": 1.63, "HISS": 1.59, "HSE06, relaxed": 1.7}, {"member": "cell 3, site 134 (InGaZn)", "r²SCAN": 1.56, "HSE06": 1.55, "DD-PBE0": 1.51, "HISS": 1.48, "HSE06, relaxed": 1.53}, {"member": "cell 4, site 108 (Ga3)", "note": "Its own metals are Ga3Zn. It starts from a lower form than the first search's, into which it settled.", "r²SCAN": 1.12, "HSE06": 1.15, "DD-PBE0": 1.16, "HISS": 1.21, "HSE06, relaxed": 1.15}, {"member": "cell 5, site 133 (Ga3Zn)", "r²SCAN": 1.33, "HSE06": 1.3, "DD-PBE0": 1.3, "HISS": 1.37, "HSE06, relaxed": 1.3}, {"member": "cell 6, site 131 (Ga3)", "note": "Its own metals are Ga2. Its defect led to a lower form of the cell.", "r²SCAN": 1.58, "HSE06": 1.76, "DD-PBE0": 1.81, "HISS": 2.02, "HSE06, relaxed": 1.77}, {"member": "cell 7, site 161 (InGaZn2)", "r²SCAN": 2.12, "HSE06": 2.13, "DD-PBE0": 2.16, "HISS": 2.26, "HSE06, relaxed": 2.12}, {"member": "cell 8, site 91 (InGaZn)", "r²SCAN": 2.28, "HSE06": 2.33, "DD-PBE0": 2.36, "HISS": 2.46, "HSE06, relaxed": 2.35}], "agreement": {"margin": 0.05, "all methods": {"on_each_member's_sign": {"agree": 8, "disagree": 0}, "on_each_pair's_order": {"agree": 25, "disagree": 2, "too_close_to_tell": 1}}, "HSE06 against r²SCAN": {"on_each_member's_sign": {"agree": 8, "disagree": 0}, "on_each_pair's_order": {"agree": 26, "disagree": 1, "too_close_to_tell": 1}, "mean_difference": 0.0287, "mean_absolute_difference_as_percent_of_the_mean_size": 3.1, "mean_absolute_difference_in_changes_between_members_as_percent_of_their_mean_size": 17.4}, "DD-PBE0 against r²SCAN": {"on_each_member's_sign": {"agree": 8, "disagree": 0}, "on_each_pair's_order": {"agree": 25, "disagree": 1, "too_close_to_tell": 2}, "mean_difference": 0.0437, "mean_absolute_difference_as_percent_of_the_mean_size": 5.5, "mean_absolute_difference_in_changes_between_members_as_percent_of_their_mean_size": 28.6}, "HISS against r²SCAN": {"on_each_member's_sign": {"agree": 8, "disagree": 0}, "on_each_pair's_order": {"agree": 25, "disagree": 2, "too_close_to_tell": 1}, "mean_difference": 0.131, "mean_absolute_difference_as_percent_of_the_mean_size": 11.2, "mean_absolute_difference_in_changes_between_members_as_percent_of_their_mean_size": 52.7}, "HSE06, relaxed against r²SCAN": {"on_each_member's_sign": {"agree": 8, "disagree": 0}, "on_each_pair's_order": {"agree": 26, "disagree": 1, "too_close_to_tell": 1}, "mean_difference": 0.0275, "mean_absolute_difference_as_percent_of_the_mean_size": 3.2, "mean_absolute_difference_in_changes_between_members_as_percent_of_their_mean_size": 18.0}}}]}